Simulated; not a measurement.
{"formula": "NiCu3", "space_group": "Pm-3m", "property": "barrier to an atom's migration", "of": {"atom": "Cu", "mechanism": "interstitial", "path": "the easiest that leads in all three directions"}, "method": {"name": "r²SCAN in a supercell, on paths from nudged elastic bands in the learned potential PET-MAD", "program": "The DFT code, with UPET 0.3.1 and ASE 3.30 for the paths"}, "notes": ["The barrier is the least energy, above the lowest form of one isolated interstitial, at which the hops that were found join into one network in three directions. The energy to make the interstitial, its binding to other defects, and zero-point motion are left out.", "The supercell has 64 atoms and repeats every 10.0 Å, with the crystal's lattice held. The interstitial is neutral, since the crystal is a metal.", "The potential's own values, the hops' lengths and the size corrections come from structures that the learned potential PET-MAD relaxed and DFT didn't. The potential was trained on r²SCAN.", "Each energy has its own size correction, for the strain between the defect and its periodic copies, which the potential finds in a cell of 256 atoms.", "Fixed settings of the search for hops, unless a run says otherwise: BFGS relaxes the defect's forms to 0.015 eV/Å or for 150 steps, whichever comes first. A band starts with 5 to 9 images between its ends, and has springs of 1 eV/Å² and the improved tangent. FIRE moves it to 0.3 eV/Å or for 25 steps, and then, with its top image climbing and looser limits for the others, to 0.04 eV/Å or for 80 steps. A band that passes a resting place is split there. A top image that hasn't settled is then moved on its own, by BFGS. A hop is given up if its ends relax to other places, if over 0.12 eV/Å is left on its top image, or if an atom jumps over 2.2 Å between images. In a larger cell BFGS relaxes each form and saddle to 0.01 eV/Å or for 110 steps, with a saddle kept from moving along its band. Any band still running 120 minutes into the search is stopped, and so is any relaxation at 180 minutes.", "Fixed settings of DFT's correction of a hop: it takes up to 10 quasi-Newton steps, which start from the potential's force constants and move no atom over 0.2 Å. They end once the next is predicted to change the energy by under 0.02 eV, or 0.06 after the last that is allowed, and that change is added. A saddle whose first forces reach 0.15 eV/Å (rms) is also tested by a step off it, if any step is left."], "caution": "Some of these results are doubtful; see the notes after them.", "values": {"barrier_in_all_three_directions_eV": 0.42, "hops_calculated_in_DFT": [{"between": "form C and form D", "length_Å": 1.01, "direction": "along ⟨100⟩", "saddle_above_the_lowest_form_eV": 0.42}], "energy_above_the_lowest_form_eV": {"form A": 0.0, "form B": 0.04, "form C": 0.24, "form D": 0.42}, "size_correction_in_the_barrier_eV": -0.03, "by_the_learned_potential_alone": {"barrier_in_all_three_directions_eV": 0.4, "energies_along_the_limiting_hop_without_size_correction_eV": [0.35, 0.37, 0.39, 0.41, 0.42, 0.43, 0.43], "limiting_hop_bows_by_Å": 0.0}}, "structure": {"cell": {"a": 3.544}, "sites": [["Ni", "1a", 0, 0, 0], ["Cu", "3c", 0, 0.5, 0.5]], "relaxed_in": "r²SCAN", "starting_structure": "an ordered model of a disordered alloy, made by putting other elements into a structure from the Materials Project or the Crystallography Open Database and relaxing it with the learned potential PET-OMat"}, "ground_state": {"method": "r²SCAN", "program": "dft", "energy_above_hull_meV_per_atom": 32, "magnetic_order": "none"}, "notes_on_the_results": {"notes": ["As the potential relaxes it, without DFT, the interstitial can rest in several forms. Form A is at (0.00, 0.00, 0.30), with 1 Ni at 2.04 Å and 4 Cu at 2.18 Å. Form B, which is 0.12 eV higher, is a pair of Cu atoms 2.06 Å apart, in place of one on a site of Cu. Form C, which is 0.33 eV higher, is a pair of Cu atoms 2.06 Å apart, in place of one on a site of Cu. Form D, which is 0.40 eV higher, is at (0.50, 0.50, 0.50), with 6 Cu at 2.13 to 2.16 Å and 8 Ni at 2.94 to 3.12 Å.", "The limiting hop runs uphill nearly all the way, so the barrier is the interstitial's own energy at its upper end, from which it has next to no barrier against falling back. For the lowest interstitial, the limiting saddle and the other forms, DFT's energy is that of a structure which the potential relaxed and DFT didn't, since DFT's forces on it were already small.", "Where the potential has the limiting hop's saddle, the Cu that moves farthest has 5 Cu at 2.13 to 2.31 Å and 4 Ni at 2.51 Å (of the other atoms the nearest is Cu, at 3.03 Å).", "On the potential's interstitial and saddle, r²SCAN found forces of 0.03 eV/Å (rms), so small that the energy to be gained by relaxing was only estimated.", "The easiest path, which crosses the crystal in the ab plane, takes 0.19 eV, by a calculation that rests partly on structures which only the potential relaxed.", "In the supercell the potential has 0.16 eV for the saddle that limits its own easiest path, and on the same structures, with no atom moved, a second potential, PET-OMat, has 0.11 eV.", "The search follows a limited number of forms and hops, and can miss a lower path. Of 5 candidate hops, 4 were followed to a saddle, and 1 of those proved to be several hops in a row.", "The remaining notes are on the crystal's structure and ground state.", "Another structure of this formula, one built by analogy with a form of PdCu₃, in space group P4/mmm, lies 6 meV per atom below the crystal."]}, "run_times": {"this_property": ["The learned potential PET-MAD, relaxations and nudged elastic bands for an interstitial's hops (65 atoms, at least 4 paths, minima and saddles relaxed again with 257 atoms): 12 min on 16 vCPUs (AMD EPYC).", "The learned potential PET-MAD, finite-difference Hessian to precondition DFT's steps, 5 runs (65 atoms): 79 to 85 s each on 4 vCPUs (AMD EPYC), summing to 6.9 min.", "r²SCAN single point, 5 runs (65 atoms, 4×4×4 k-mesh): 44 s to 2.8 min each on 16 vCPUs (AMD EPYC), summing to 6.8 min.", "Together these used 5.4 vCPU-hours."]}}